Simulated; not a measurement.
{"material": "amorphous SiO₂/largely crystalline HfO₂ with an oxide layer of 75% Sn and 25% La", "family": "dipole layers between amorphous silica and largely crystalline hafnia", "design": {"dopant": "Sn", "codopant": "La", "share": 25}, "added_cations_1e14_per_cm2": {"La": 1.81, "Sn": 5.44}, "method": "Learned potentials made this structure. NEP89 quenched the two films, and PET-MAD relaxed them, and then, with every mass set to 25 u, melted the middle of the stack at 5000 K, held it at 3200 K for 4.5 ps, cooled it to 1400 K in 9 ps and then to 100 K, and relaxed it. r²SCAN at 500 eV (PAW, Γ point, dipole correction) then relaxed it for up to 12 steps, towards 0.12 eV/Å. Atoms tagged 0 stayed where the potentials put them, and those tagged 2 moved as one body. The undoped stacks' and crystalline oxides' values were calculated beforehand in the DFT code, with the same PAW files. A threshold shift is the vacuum step of a blank, which is the same stack with a layer of HfO₂, less this stack's.", "check_against_measurements": "This method missed its check: for six elements, differences between mean shifts were 0.32 V off, where 0.25 was allowed and predicting no change gives 0.44. That supports a large change's direction, and not its size. The other quantities are unchecked. No measured shift was compared for Sn.", "limits": "There is no silicon channel, gate metal or fixed charge, and the layer was put at the interface by hand. The potentials have no explicit long-range electrostatics. PET-MAD's energies favour large dipoles more than r²SCAN's do, so it probably exaggerates differences between layers. The slab's free faces can set its gap. The melt's height is fixed by an assumed volume for each oxide, which the added thickness mostly repeats.", "note": "This is one small glass. Its step scatters from glass to glass by 0.6 to 1.2 V, depending on the layer, so only the mean of many is a prediction. A state's shares are as the DFT code divides it among the atoms, and another division would give other shares.", "zero_of_the_shifts": "The blank only adds HfO₂ to HfO₂, which should shift nothing, yet its vacuum step lies 0.26 ± 0.05 V from that of the stack with no layer, for an unknown cause. So the zero of these shifts is unsure by about that much, and those from the blank were mostly more negative than the measured ones. This layer's mean shift is negative from the blank and positive from the stack with no layer, so the calculation doesn't show which way it moves a threshold.", "threshold_shift_of_all_cells_V": {"mean": -0.218, "standard_error": 0.074, "cells": 124, "mean_from_the_stack_with_no_layer": 0.048}, "r2SCAN": {"vacuum_step_hafnia_less_silica_eV": -1.715, "slab_gap_eV": 3.227, "highest_filled_state_shares": {"O": 0.95, "Si": 0.01, "Hf": 0.01, "Sn": 0.01, "La": 0.02}, "lowest_empty_state_shares": {"O": 0.61, "Si": 0.01, "Hf": 0.05, "Sn": 0.32, "La": 0.02}, "threshold_shift_V": 0.025, "largest_force_left_eV_per_angstrom": 0.103, "dopants": {"La": {"effective_coordination_number": 4.99, "oxygen_bond_angstrom": 2.429, "share_of_its_oxygens_on_Si": 0.17, "share_of_its_oxygens_on_Hf": 0.58}, "Sn": {"effective_coordination_number": 4.6, "oxygen_bond_angstrom": 2.011, "share_of_its_oxygens_on_Si": 0.19, "share_of_its_oxygens_on_Hf": 0.52}}, "Si_O_Si_bridges": 46, "oxygens_on_one_Si": 4, "O_O_bonds": 0}, "structure_from_the_learned_potentials": {"cell_angstrom": [10.5, 10.5, 29.0], "elements": "O O O O O O O O O Si O O Si Si O Si Si Si O O O O O O O Si O O O O O Si O O O O O O O O O O Si Si Si O Si O O O Si O O O Si Si O O Si Si Si O Si O Si Si O O Si O Si Si O Hf O O O O O O O Hf Hf O O O Hf Hf O Hf O O O Hf Hf O Hf O O O Hf O O O O O O Hf O O O O Hf O O Hf O Hf Hf O O O O Hf O Hf O O O O O Hf O Hf Hf O Hf Hf O Hf O Hf O O O O O O O O O O Sn O Sn O O La O O La Sn Sn O O Sn Sn", "tags": "10010001001010111010110111011000110111100011001000000010111011111011000022212112122111212112221111111212121121222111112212211211122222122122212211111111111111111111111", "positions_angstrom": [[2.346, 2.404, 10.205], [7.977, 2.748, 6.68], [0.426, 9.484, 7.262], [5.728, 7.391, 12.585], [2.584, 2.646, 5.552], [4.185, 0.449, 6.013], [9.515, 9.741, 5.075], [1.367, 5.504, 9.538], [2.039, 4.202, 7.578], [7.746, 1.691, 7.875], [10.141, 9.842, 12.017], [6.371, 1.012, 7.418], [2.406, 1.047, 9.309], [0.568, 9.525, 5.636], [5.112, 4.838, 12.788], [5.365, 5.25, 9.441], [2.399, 7.836, 11.0], [9.56, 9.828, 8.05], [7.903, 0.468, 11.27], [1.297, 8.131, 5.138], [0.827, 7.55, 10.671], [3.844, 0.331, 9.559], [8.597, 4.931, 5.438], [7.869, 8.35, 11.424], [7.593, 2.239, 9.411], [2.381, 2.434, 11.861], [0.085, 3.268, 6.05], [9.047, 6.249, 9.656], [6.039, 6.557, 10.184], [8.351, 9.051, 7.294], [9.152, 0.88, 7.88], [5.559, 10.349, 6.671], [4.096, 3.374, 15.117], [3.275, 8.233, 9.658], [2.138, 6.81, 7.314], [1.256, 0.093, 9.982], [9.378, 9.414, 9.585], [6.576, 2.726, 11.864], [10.217, 5.438, 11.726], [9.245, 4.48, 8.022], [2.243, 1.184, 7.704], [7.773, 6.522, 7.389], [0.058, 6.118, 10.347], [4.443, 6.339, 12.848], [9.147, 3.828, 6.514], [1.614, 5.299, 5.255], [5.148, 3.481, 11.852], [8.038, 7.598, 5.052], [1.598, 0.23, 5.302], [6.657, 4.666, 8.649], [1.607, 3.85, 6.06], [4.051, 5.562, 8.572], [10.165, 6.702, 6.418], [6.602, 9.758, 5.531], [7.851, 2.085, 11.025], [1.216, 6.734, 5.979], [4.556, 8.538, 16.349], [3.26, 6.665, 11.783], [4.452, 9.348, 9.357], [2.69, 1.112, 6.135], [6.357, 7.856, 11.132], [2.273, 9.134, 11.957], [8.816, 9.645, 11.08], [5.578, 9.109, 10.496], [1.158, 10.267, 11.599], [8.066, 5.465, 8.57], [4.852, 4.073, 10.391], [9.19, 2.787, 11.563], [8.619, 6.443, 6.016], [5.19, 9.317, 7.903], [2.451, 5.576, 8.326], [8.099, 9.102, 5.682], [5.565, 3.945, 22.13], [4.095, 7.445, 23.518], [2.8, 2.198, 23.893], [4.229, 5.555, 20.146], [5.242, 9.195, 23.943], [6.943, 5.728, 20.309], [9.486, 2.331, 19.96], [8.095, 3.946, 21.94], [9.409, 9.027, 19.598], [6.682, 5.695, 22.421], [1.431, 2.198, 22.418], [1.731, 2.141, 20.268], [1.688, 3.948, 18.52], [1.314, 7.518, 18.314], [1.432, 9.197, 22.415], [0.527, 5.644, 18.388], [10.493, 2.195, 23.944], [3.186, 0.351, 19.77], [10.131, 9.103, 16.563], [2.8, 9.2, 23.89], [2.799, 5.701, 23.892], [4.095, 0.445, 23.52], [8.311, 4.004, 19.759], [9.381, 5.831, 19.586], [3.157, 3.829, 19.918], [4.3, 2.148, 20.051], [4.254, 3.694, 17.994], [6.808, 4.049, 18.41], [5.558, 9.336, 17.872], [2.845, 7.447, 21.933], [1.73, 9.192, 20.271], [5.24, 5.694, 23.943], [6.552, 2.236, 16.489], [8.05, 5.698, 23.897], [7.048, 0.44, 18.301], [5.777, 2.125, 18.499], [0.315, 3.948, 22.131], [7.006, 9.258, 20.338], [0.316, 7.447, 22.13], [10.494, 9.197, 23.943], [9.346, 7.446, 23.523], [4.169, 6.622, 14.384], [6.608, 7.463, 18.368], [5.518, 5.704, 18.592], [3.962, 2.478, 12.263], [0.443, 9.372, 18.348], [4.094, 3.944, 23.521], [8.095, 0.447, 21.938], [9.67, 0.634, 18.132], [8.051, 2.198, 23.898], [8.097, 7.446, 21.939], [0.536, 2.168, 18.519], [1.616, 5.75, 20.26], [6.682, 2.197, 22.423], [4.21, 9.032, 19.551], [6.988, 2.173, 20.227], [3.76, 6.769, 18.098], [2.845, 0.447, 21.934], [5.567, 0.447, 22.131], [9.348, 0.445, 23.522], [0.316, 0.447, 22.127], [1.43, 5.698, 22.417], [2.881, 7.422, 19.805], [5.242, 2.196, 23.948], [6.683, 9.196, 22.42], [8.336, 0.47, 19.822], [5.569, 7.446, 22.13], [9.345, 3.946, 23.524], [8.051, 9.199, 23.896], [8.016, 7.519, 19.863], [2.842, 3.947, 21.936], [10.492, 5.697, 23.945], [6.939, 9.37, 16.295], [9.641, 3.799, 17.834], [1.652, 1.078, 12.39], [9.46, 2.855, 14.555], [9.74, 6.224, 16.823], [1.612, 3.628, 12.586], [8.689, 8.055, 14.479], [1.744, 0.424, 18.352], [9.332, 4.38, 15.864], [10.312, 5.397, 14.425], [2.734, 3.598, 16.511], [1.21, 2.398, 16.549], [4.482, 0.582, 18.078], [6.631, 7.406, 15.116], [1.725, 7.922, 15.163], [7.509, 4.921, 15.187], [8.518, 0.297, 16.057], [3.217, 7.053, 16.123], [10.184, 3.904, 12.923], [1.993, 5.444, 16.473], [5.397, 5.694, 16.524], [5.883, 3.92, 15.745], [10.347, 7.419, 15.26]]}, "structure_after_r2SCAN": {"cell_angstrom": [10.5, 10.5, 29.0], "elements": "O O O O O O O O O Si O O Si Si O Si Si Si O O O O O O O Si O O O O O Si O O O O O O O O O O Si Si Si O Si O O O Si O O O Si Si O O Si Si Si O Si O Si Si O O Si O Si Si O Hf O O O O O O O Hf Hf O O O Hf Hf O Hf O O O Hf Hf O Hf O O O Hf O O O O O O Hf O O O O Hf O O Hf O Hf Hf O O O O Hf O Hf O O O O O Hf O Hf Hf O Hf Hf O Hf O Hf O O O O O O O O O O Sn O Sn O O La O O La Sn Sn O O Sn Sn", "tags": "10010001001010111010110111011000110111100011001000000010111011111011000022212112122111212112221111111212121121222111112212211211122222122122212211111111111111111111111", "positions_angstrom": [[2.313, 2.391, 10.218], [7.977, 2.748, 6.68], [0.426, 9.484, 7.262], [5.701, 7.379, 12.546], [2.584, 2.646, 5.552], [4.185, 0.449, 6.013], [9.515, 9.741, 5.075], [1.372, 5.498, 9.536], [2.039, 4.202, 7.578], [7.746, 1.691, 7.875], [10.16, 9.796, 12.0], [6.371, 1.012, 7.418], [2.401, 1.044, 9.309], [0.568, 9.525, 5.636], [5.106, 4.821, 12.777], [5.365, 5.245, 9.432], [2.402, 7.815, 10.95], [9.56, 9.828, 8.05], [7.922, 0.455, 11.301], [1.297, 8.131, 5.138], [0.825, 7.548, 10.639], [3.845, 0.338, 9.567], [8.597, 4.931, 5.438], [7.862, 8.336, 11.402], [7.585, 2.222, 9.417], [2.36, 2.402, 11.873], [0.085, 3.268, 6.05], [9.039, 6.243, 9.66], [6.041, 6.552, 10.166], [8.351, 9.051, 7.294], [9.152, 0.88, 7.88], [5.559, 10.349, 6.671], [3.991, 3.481, 15.019], [3.273, 8.236, 9.617], [2.138, 6.81, 7.314], [1.264, 0.069, 9.975], [9.374, 9.407, 9.58], [6.56, 2.692, 11.866], [10.237, 5.422, 11.708], [9.245, 4.48, 8.022], [2.243, 1.184, 7.704], [7.773, 6.522, 7.389], [0.058, 6.116, 10.332], [4.418, 6.321, 12.791], [9.147, 3.828, 6.514], [1.614, 5.299, 5.255], [5.136, 3.459, 11.837], [8.038, 7.598, 5.052], [1.598, 0.23, 5.302], [6.657, 4.666, 8.649], [1.607, 3.85, 6.06], [4.051, 5.562, 8.572], [10.165, 6.702, 6.418], [6.602, 9.758, 5.531], [7.842, 2.069, 11.025], [1.216, 6.734, 5.979], [4.475, 8.654, 16.218], [3.266, 6.617, 11.687], [4.447, 9.356, 9.349], [2.69, 1.112, 6.135], [6.352, 7.85, 11.108], [2.294, 9.094, 11.934], [8.822, 9.624, 11.076], [5.57, 9.109, 10.49], [1.177, 10.226, 11.586], [8.066, 5.465, 8.57], [4.862, 4.061, 10.38], [9.172, 2.783, 11.562], [8.619, 6.443, 6.016], [5.19, 9.317, 7.903], [2.451, 5.576, 8.326], [8.099, 9.102, 5.682], [5.515, 4.082, 22.016], [4.045, 7.582, 23.403], [2.75, 2.335, 23.778], [4.171, 5.678, 20.036], [5.192, 9.332, 23.829], [6.872, 5.873, 20.187], [9.416, 2.46, 19.874], [8.045, 4.083, 21.826], [9.332, 9.15, 19.443], [6.632, 5.832, 22.307], [1.381, 2.335, 22.303], [1.671, 2.265, 20.156], [1.574, 4.079, 18.442], [1.23, 7.662, 18.208], [1.382, 9.334, 22.301], [0.455, 5.791, 18.296], [10.443, 2.332, 23.83], [3.103, 0.492, 19.647], [10.04, 9.24, 16.406], [2.751, 9.336, 23.776], [2.749, 5.838, 23.777], [4.045, 0.582, 23.406], [8.228, 4.134, 19.644], [9.304, 5.967, 19.481], [3.082, 3.972, 19.804], [4.231, 2.287, 19.948], [4.135, 3.799, 17.869], [6.698, 4.183, 18.312], [5.475, 9.487, 17.717], [2.795, 7.584, 21.819], [1.662, 9.344, 20.153], [5.19, 5.831, 23.829], [6.463, 2.372, 16.379], [8.0, 5.835, 23.782], [6.941, 0.571, 18.204], [5.684, 2.255, 18.396], [0.265, 4.084, 22.017], [6.952, 9.392, 20.233], [0.266, 7.584, 22.016], [10.444, 9.334, 23.829], [9.296, 7.583, 23.409], [4.071, 6.643, 14.296], [6.534, 7.622, 18.239], [5.451, 5.864, 18.488], [3.946, 2.464, 12.248], [0.351, 9.513, 18.18], [4.044, 4.081, 23.407], [8.045, 0.583, 21.824], [9.577, 0.776, 18.024], [8.002, 2.335, 23.784], [8.047, 7.582, 21.824], [0.447, 2.298, 18.435], [1.559, 5.901, 20.147], [6.633, 2.334, 22.309], [4.138, 9.18, 19.424], [6.92, 2.308, 20.108], [3.678, 6.912, 17.996], [2.795, 0.584, 21.82], [5.517, 0.584, 22.016], [9.298, 0.582, 23.407], [0.266, 0.583, 22.012], [1.38, 5.835, 22.303], [2.805, 7.584, 19.693], [5.192, 2.332, 23.833], [6.633, 9.333, 22.306], [8.25, 0.592, 19.708], [5.519, 7.582, 22.015], [9.295, 4.083, 23.41], [8.001, 9.336, 23.781], [7.949, 7.657, 19.747], [2.793, 4.084, 21.822], [10.442, 5.834, 23.831], [6.845, 9.561, 16.128], [9.508, 3.914, 17.764], [1.667, 1.026, 12.397], [9.309, 2.881, 14.541], [9.661, 6.335, 16.73], [1.577, 3.568, 12.634], [8.624, 8.021, 14.324], [1.654, 0.569, 18.223], [9.228, 4.464, 15.802], [10.28, 5.396, 14.379], [2.63, 3.716, 16.4], [1.057, 2.58, 16.44], [4.384, 0.722, 17.95], [6.559, 7.54, 15.028], [1.654, 8.009, 15.068], [7.423, 5.016, 15.102], [8.413, 0.554, 15.928], [3.156, 7.154, 16.018], [10.152, 3.9, 12.916], [1.924, 5.566, 16.407], [5.3, 5.813, 16.426], [5.772, 4.048, 15.63], [10.283, 7.506, 15.167]]}, "run_times": ["melt and quench of 2 cells with the learned potential PET-MAD, 64 runs (167 atoms): 2,199 to 6,487 s each on 4 vCPUs (AMD EPYC, Intel Xeon).", "r²SCAN relaxation, 127 runs (167 atoms): 126 to 1,233 s each on 16 vCPUs (AMD EPYC, Intel Xeon).", "HSE06 single point, 4 runs (167 atoms): 661 to 1,401 s each on 16 vCPUs (AMD EPYC, Intel Xeon)."]}